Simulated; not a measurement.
{"formula": "Sc8Co2Sn", "space_group": "C2/m", "property": "altermagnetism and spin splitting", "method": {"name": "r²SCAN", "program": "dft", "known_error": "Its classing of a given order agreed with a second analysis for all 137 antiferromagnets in our tests, so it is as sure as the calculated order and structure."}, "notes": ["In the calculated order, spins are opposed in all of the Co–Co pairs at 4.38 Å and in none at 4.63 Å. The real crystal's pattern can be another.", "The values leave out spin–orbit coupling.", "The remaining notes are on the crystal's structure and ground state.", "r²SCAN puts the magnetic metals Cr, Fe and Co too low in energy beside many of their compounds, so one that has been made can seem unstable, most of all where that element is among its competing phases.", "r²SCAN can give a metal moments that are too large, or that the real one lacks, and can choose the wrong order."], "values": {"is_altermagnet": false, "largest_spin_moment_within_a_sphere_μB": 0.82}, "structure": {"cell": {"a": 8.218, "b": 12.309, "c": 4.792, "beta": 103.12}, "sites": [["Sc", "4g", 0, 0.2523, 0], ["Sc", "4i", 0.3881, 0, 0.2003], ["Sc", "8j", 0.1974, 0.132, 0.5756], ["Co", "4h", 0, 0.3119, 0.5], ["Sn", "2a", 0, 0, 0]], "relaxed_in": "r²SCAN", "starting_structure": "a calculated one from the Alexandria database"}, "ground_state": {"method": "r²SCAN", "program": "dft", "energy_above_hull_meV_per_atom": 85, "magnetic_order": "antiferromagnetic"}, "notes_on_the_results": {"notes": ["It isn't an altermagnet, since a translation takes one spin's atoms to the other's, which makes the two spins' bands the same at every k-point. None of the orders that were searched is one."]}}